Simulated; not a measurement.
{"formula": "FeCrV4O12", "space_group": "C2", "property": "lattice thermal conductivity", "of": {"temperature_K": 300}, "method": {"name": "the phonons' Boltzmann equation with three-phonon, four-phonon and isotope scattering but none by spins, and wave-like tunnelling between branches, on forces from r²SCAN+U", "program": "The DFT code, phono3py 4.13 and FourPhonon 1.3, with our own scripts for the force constants", "known_error": "In our test of r²SCAN near 300 K on 44 crystals that are bonded in three dimensions, it lay typically 13% above single crystals' measured values and 50% above polycrystals', and one in ten was off by a factor of 2. None of those was a metal or a magnet, or held hydrogen."}, "notes": ["The crystal is taken as perfectly ordered, and any mixing of its elements on one kind of site, as in a solid solution, would usually lower the conductivity, and greatly if their masses differ widely.", "The conductivity is a mean over directions, for the perfect lattice as it is at 0 K, whether or not that survives to this temperature.", "The force constants were fitted to the forces in 142 randomly displaced supercells, with Born charges found by perturbation theory with PBEsol+U, on the crystal as relaxed in that, with a U of 2.8 eV on Cr, 3.5 eV on Fe and 2.4 eV on V.", "The forces are those of the ferrimagnetic state that was calculated, at 0 K. Heat that the spins carry is left out, and so is their scattering of phonons. That scattering would lower the lattice's part, above all where the spins are disordered. In our test at 300 K, MnF₂, MnO and MnTe, and NiO and Fe₂O₃ with a U, came out at 0.7 to 1.4 times their measured conductivities, but Cr₂O₃ at 3.4 times.", "The strongest bonds set the cubic forces' share, which says little of a loosely held atom.", "The carriers' medians are weighted by the heat that each mode carries, and that of the free path needn't be the product of the other two. These medians follow whichever modes still carry the heat, so more scattering can raise them.", "Branches are counted from the lowest at each wavevector.", "The phonons' mesh has 350 wavevectors, and a listed mode's share of the heat is that of all its equivalent wavevectors together. The modes nearest Γ also stand for the longer waves that the mesh misses, so their shares, and those of the lowest frequencies, depend on the mesh.", "Tunnelling between branches is in the conductivity, and is left out of the shares of the heat and of the medians.", "An element's sites are numbered in the order in which the structure lists them.", "The heat capacity and the diffusivity too are the vibrations' alone.", "Wavevectors q are in the reciprocal axes of the conventional cell.", "The remaining notes are on the crystal's structure and ground state.", "In our tests on oxides, the gap in r²SCAN with a U missed measured ones by 0.5 eV on average, and was about as often too wide as too narrow.", "r²SCAN+U can choose the wrong magnetic order, or give one to a crystal that really has none."], "structure": {"cell": {"a": 10.23, "b": 8.988, "c": 5.461, "beta": 110.12}, "sites": [["Fe", "2a", 0, 0.0018, 0], ["Cr", "2b", 0, 0.8339, 0.5], ["V", "4c", 0.2111, 0.3166, 0.0348], ["V", "4c", 0.2175, 0.5263, 0.561], ["O", "4c", 0.0998, 0.9878, 0.3859], ["O", "4c", 0.11, 0.8381, 0.8782], ["O", "4c", 0.1316, 0.6852, 0.4602], ["O", "4c", 0.1418, 0.3863, 0.7278], ["O", "4c", 0.1571, 0.4182, 0.2394], ["O", "4c", 0.1686, 0.1288, 0.0572]], "relaxed_in": "r²SCAN+U (U = 2.5 eV on Fe, 1 eV on Cr and 1 eV on V)", "starting_structure": "a calculated one from the Alexandria database"}, "values": {"conductivity_W_per_m_K": 3.8, "conductivity_by_axis_W_per_m_K": {"a": 3.2, "b": 3.6, "c": 5.0}, "principal_conductivities_W_per_m_K": [2.8, 3.6, 5.0], "isotopically_pure_conductivity_W_per_m_K": 3.8, "conductivity_in_100_nm_grains_W_per_m_K": 2.7, "conductivity_by_axis_within_one_100_nm_grain_W_per_m_K": {"a": 2.2, "b": 2.7, "c": 3.6}, "frequency_below_which_heat_is_carried_in_100_nm_grains_cm-1": {"50%": 66, "90%": 183}, "percent_of_heat_by_the_lowest_three_branches_in_100_nm_grains": 75, "lattice_thermal_diffusivity_mm2_per_s": 1.6, "isochoric_heat_capacity_MJ_per_m3_K": 2.3, "heat_carriers": {"median_free_path_nm": 34, "median_speed_km_per_s": 3.1, "median_lifetime_ps": 9.4, "percent_of_heat_capacity_that_carries_half_the_heat": 0.58}, "frequency_below_which_heat_is_carried_cm-1": {"50%": 56, "90%": 144}, "percent_of_heat_by_frequency_cm-1": {"0 to 25": 4, "25 to 50": 35, "50 to 75": 32, "75 to 100": 11, "100 to 125": 5, "125 to 150": 3, "150 to 175": 2, "175 to 200": 2, "200 to 225": 1, "over 225": 5}, "percent_of_heat_by_branch": {"1": 28, "2": 31, "3": 23, "4": 3, "5": 3, "6": 1, "7 to 54": 11}, "modes_that_carry_the_most_heat": [{"branch": 2, "at": "q = (0, 0, 1/7)", "equivalent_wavevectors": 2, "frequency_cm-1": 32, "speed_km_per_s": 3.4, "lifetime_ps": 44, "percent_of_heat": 3.1}, {"branch": 3, "at": "q = (0, 0, 1/7)", "equivalent_wavevectors": 2, "frequency_cm-1": 51, "speed_km_per_s": 5.1, "lifetime_ps": 19, "percent_of_heat": 3.1}, {"branch": 3, "at": "q = (0, 1/5, 0)", "equivalent_wavevectors": 2, "frequency_cm-1": 44, "speed_km_per_s": 5.7, "lifetime_ps": 15, "percent_of_heat": 2.6}, {"branch": 2, "at": "q = (1/5, 0, −1/7)", "equivalent_wavevectors": 2, "frequency_cm-1": 38, "speed_km_per_s": 3.9, "lifetime_ps": 28, "percent_of_heat": 2.6}, {"branch": 1, "at": "q = (1/5, 0, 0)", "equivalent_wavevectors": 2, "frequency_cm-1": 17, "speed_km_per_s": 3.3, "lifetime_ps": 52, "percent_of_heat": 2.6}, {"branch": 3, "at": "q = (1/5, 0, −1/7)", "equivalent_wavevectors": 2, "frequency_cm-1": 56, "speed_km_per_s": 5.2, "lifetime_ps": 16, "percent_of_heat": 2.6}, {"branch": 1, "at": "q = (1/5, 1/5, 0)", "equivalent_wavevectors": 4, "frequency_cm-1": 28, "speed_km_per_s": 3.2, "lifetime_ps": 26, "percent_of_heat": 2.5}, {"branch": 2, "at": "q = (1/5, 0, 0)", "equivalent_wavevectors": 2, "frequency_cm-1": 27, "speed_km_per_s": 3.5, "lifetime_ps": 42, "percent_of_heat": 2.4}], "heat_capacity_weighted_anharmonic_linewidth_percent_of_frequency": 2.6, "cubic_forces_at_classical_thermal_displacements_percent_of_harmonic": 15, "four_phonon_percent_of_heat_carrying_phonons_scattering": 14, "tunnelling_percent_of_conductivity": 12}, "ground_state": {"method": "r²SCAN+U", "program": "dft", "energy_above_hull_meV_per_atom": 48, "magnetic_order": "ferrimagnetic"}, "notes_on_the_results": {"notes": ["The direction of the lowest principal value lies 4° from the normal to b and c.", "The conductivity would be 15% higher without four-phonon scattering, and unchanged in the relaxation-time approximation.", "Our own correction for the longest sound waves, which phono3py's mesh samples poorly, gives 16% of the conductivity.", "The grains' walls are taken to scatter every phonon. The conductivity in grains includes 0.45 W/(m K) of tunnelling, which was calculated again with the walls' scattering added to the modes' widths. The values by axis within one grain include tunnelling.", "Tunnelling isn't calculated again for the mean values without four-phonon scattering and with one isotope of each element, but is held at 0.45 W/(m K).", "By the fitted force constants, the lowest optical mode at Γ is 95 cm⁻¹, moving the atoms mostly along c, with 50% of its kinetic energy on O (25% on O4 and 22% on O5) and 48% on V (25% on V2 and 24% on V1); and the lowest mode of the waves that double the cell, at the zone-boundary point q = (1, 0, 0), is 39 cm⁻¹, with 56% of its kinetic energy on O (20% on O3 and 14% on O4) and 42% on V (23% on V2 and 19% on V1). Under 40 cm⁻¹ the fit can be off by tens of cm⁻¹, and can hide a weak instability. A mode can be low because its atoms are heavy, so these shares needn't show which atom is held most loosely.", "A separate calculation of its harmonic spectrum, by frozen waves, found no imaginary mode at its own wavevectors."]}, "run_times": {"this_property": ["Drawing of randomly displaced supercells: 3 s on 4 vCPUs (Intel Xeon).", "r²SCAN+U single point, 146 runs (spin-polarised): from 18 s (54 atoms, 9 k-points) to 3.1 min (90 atoms, 12 k-points) on 16 vCPUs, summing to 2.9 h.", "PBEsol+U single point, 4 runs (18 atoms, spin-polarised): from 22 s (30 k-points, light settings) to 31 s (45 k-points) on 4 vCPUs (Intel Xeon), summing to 1.7 min.", "PBEsol+U single point (18 atoms, 168 k-points, spin-polarised): 20 s on 16 vCPUs (Intel Xeon).", "PBEsol+U search for the lowest filling of the orbitals, 2 runs (18 atoms, 12 k-points, spin-polarised, light settings): 24 to 30 s each on 4 vCPUs (Intel Xeon).", "PBEsol+U relaxation (18 atoms, 45 k-points, spin-polarised, 6 steps): 14 s on 16 vCPUs (Intel Xeon).", "PBEsol+U single point with band energies, 3 runs (18 atoms, 168 k-points, spin-polarised): from 50 s (bands at 45 k-points) to 76 s (bands at 175 k-points) on 16 vCPUs (Intel Xeon), summing to 3.1 min.", "PBEsol+U DFPT permittivity and Born charges with their ground state (18 atoms, 96 k-points, further k-points of its own for the field's response, spin-polarised): 1.9 min on 16 vCPUs (Intel Xeon).", "phono3py and FourPhonon, phonon Boltzmann transport with three-phonon scattering and randomly sampled four-phonon processes, after a fit of force constants to given forces (18 atoms, 350 three-phonon q-points): 11 min on 16 vCPUs (AMD EPYC).", "Together these used 52 vCPU-hours."]}}